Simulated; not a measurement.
{"formula": "YZnGe", "space_group": "P6_3/mmc", "property": "Seebeck coefficient against doping and temperature", "of": {"carriers": "holes"}, "method": {"name": "Boltzmann equation at a constant relaxation time, on r²SCAN's bands with spin–orbit coupling", "program": "The DFT code and BoltzTraP2 26.3.1", "known_error": "In our tests on six undoped semimetals at 300 K, it had the wrong sign in four, and missed the measured coefficients by 9 to 177 μV/K. In later tests with the DFT code on ScAs and WSi₂, whose bands overlap by over 1 eV, it had the right signs, and missed their small coefficients by up to 7 μV/K. Our only test on a doped crystal whose bands overlap by over 0.1 eV in r²SCAN was Cu₃SbSe₄, which is really a semiconductor, and there it missed measured coefficients by up to 340 μV/K. Our checks add no k-points between the lines that a note describes, so a value can occasionally be off by several times what they show, above all where many bands cross near an edge, as in a supercell."}, "notes": ["Each mass is that of one parabolic band with as many holes and the same conductivity or Seebeck coefficient. Those are of the holes alone, and count the undoped crystal's own among them.", "The values without an axis are for grains of all orientations side by side.", "While one sign of carrier conducts, the coefficient depends on how the relaxation time changes with energy, and not on its length. The second set of values has scattering in proportion to the density of states, which in doped crystals missed measurements by more, nearly always falling short, and sometimes had the wrong sign. Among undoped semimetals it had the measured sign in CoSi, NbP, NbAs, TaAs and ScAs, but on r²SCAN's bands not in Fe₂VAl.", "Doping only moves the Fermi level in the static crystal's bands, which is crude at 10²¹ per cm³. Phonon drag and polarons are left out, and whether the crystal can be so doped or so heated isn't calculated."], "caution": "Some of these results are doubtful; see the notes after them.", "structure": {"cell": {"a": 4.189, "c": 15.889}, "sites": [["Y", "2a", 0, 0, 0], ["Y", "2b", 0, 0, 0.25], ["Zn", "4f", "1/3", "2/3", 0.1464], ["Ge", "4f", "1/3", "2/3", 0.6146]], "relaxed_in": "r²SCAN", "starting_structure": "a calculated one from the Materials Project"}, "values": {"net_doping_per_cm3": [1e+18, 1e+19, 1e+20, 1e+21], "seebeck_coefficient_microvolt_per_K": {"300 K": [-8, -8, -8, -7], "600 K": [-14, -14, -15, -13], "900 K": [-18, -18, -19, -17]}, "seebeck_coefficient_with_scattering_by_density_of_states_microvolt_per_K": {"300 K": [-2, -2, -3, -5], "600 K": [-2, -2, -3, -11], "900 K": [-2, -2, -3, -13]}, "seebeck_coefficient_by_axis_microvolt_per_K": {"a": {"300 K": [-11, -11, -11, -9], "600 K": [-19, -19, -19, -18], "900 K": [-26, -26, -26, -23]}, "c": {"300 K": [0, 0, 0, 2], "600 K": [4, 4, 3, 4], "900 K": [9, 9, 9, 6]}}, "conductivity_over_relaxation_time_1e18_per_ohm_m_s": {"300 K": [150, 150, 150, 130], "600 K": [150, 150, 150, 130], "900 K": [150, 150, 150, 130]}, "conductivity_over_relaxation_time_by_axis_1e18_per_ohm_m_s": {"a": {"300 K": [180, 180, 170, 150], "600 K": [180, 180, 170, 150], "900 K": [180, 180, 170, 150]}, "c": {"300 K": [91, 91, 91, 92], "600 K": [91, 91, 91, 93], "900 K": [90, 90, 90, 93]}}, "undoped_seebeck_coefficient_microvolt_per_K": {"300 K": -8, "600 K": -14, "900 K": -18}, "undoped_seebeck_coefficient_with_scattering_by_density_of_states_microvolt_per_K": {"300 K": -2, "600 K": -2, "900 K": -2}, "undoped_seebeck_coefficient_by_axis_microvolt_per_K": {"a": {"300 K": -11, "600 K": -19, "900 K": -26}, "c": {"300 K": 0, "600 K": 4, "900 K": 9}}, "undoped_conductivity_over_relaxation_time_1e18_per_ohm_m_s": {"300 K": 150, "600 K": 150, "900 K": 150}, "undoped_conductivity_over_relaxation_time_by_axis_1e18_per_ohm_m_s": {"a": {"300 K": 180, "600 K": 180, "900 K": 180}, "c": {"300 K": 91, "600 K": 91, "900 K": 90}}, "undoped_carriers_of_each_sign_per_cm3": {"300 K": 1.2e+21, "600 K": 1.3e+21, "900 K": 1.3e+21}, "fermi_level_below_the_valence_band_top_eV": {"300 K": [0.91, 0.91, 0.92, 1.02], "600 K": [0.91, 0.91, 0.92, 1.03], "900 K": [0.91, 0.91, 0.92, 1.03]}, "conductivity_mass_in_electron_masses": {"300 K": [0.55, 0.56, 0.56, 0.61], "600 K": [0.56, 0.56, 0.57, 0.62], "900 K": [0.58, 0.58, 0.59, 0.65]}, "seebeck_mass_in_electron_masses": {"300 K": [0.51, 0.51, 0.51, 0.56], "600 K": [0.51, 0.51, 0.52, 0.55], "900 K": [0.52, 0.52, 0.52, 0.57]}, "overlap_of_these_bands_eV": 1.33}, "ground_state": {"method": "r²SCAN", "program": "dft", "energy_above_hull_meV_per_atom": 0, "magnetic_order": "none"}, "notes_on_the_results": {"notes": ["The undoped crystal's own electrons and holes change the coefficient by 10 μV/K or more up to 10²¹ per cm³ at 300 K, up to 10²¹ at 600 K and up to 10²¹ at 900 K, and the second set's often at heavier doping and lower temperature too. Those values, of which some even have their sign reversed, hang on the overlap, and on giving electrons and holes the same relaxation time. r²SCAN can close a real gap. HSE06 gives these bands no gap.", "The bands have an overlap of 1.33 eV, against an overlap of 1.26 eV without spin–orbit coupling. A narrow gap or an overlap can change much with the method, and these results with it.", "The sums count the calculated bands' states within 1.2 eV of the band edges, with BoltzTraP2's limit on the Fermi function's argument (fd._FD_XMAX) set to 60. For the second set, our script finds the mean squared velocity at each energy in bins of 0.005 meV, on up to eight randomly shifted k-meshes.", "BoltzTraP2 interpolated the bands from 1,654 k-points that symmetry leaves distinct, and misses further points in and around the overlap by about 2 meV. The crystal's lattice planes lie up to 15.9 Å apart, so each k-point near a band edge was put on a line of 12 across the zone, at right angles to those planes. As a check, the sums were repeated with lines of half as many, and with a Fourier series that is smoother from one line to the next, and on a coarser mesh of the interpolated bands, each time with other random shifts. That changes the given tables of Seebeck coefficients and conductivities by 3% or less, with a coefficient's size taken as at least 86 μV/K and at most 500.", "If the real crystal has a gap, even HSE06 may leave it too narrow or closed, since the structure was relaxed without one, which can move the bonds that set it.", "The undoped values hang on the overlap, and the coefficient above all on the assumption that electrons and holes have the same relaxation time.", "No doping that was calculated gives the coefficient the carriers' own sign, so they have no power factor.", "The remaining notes are on the crystal's structure and ground state.", "Learned potentials relaxed some other structures of this formula and put them higher, and DFT didn't calculate them, so one may still be lower."]}, "run_times": {"this_property": ["r²SCAN+SOC single point with band energies, 11 runs (12 atoms, 300 k-points): from 22 s (bands at 24 k-points) to 3.7 min (bands at 204 k-points) on 16 vCPUs, summing to 13 min.", "BoltzTraP2, band interpolation and Boltzmann transport, 4 runs (12 atoms, 23 bands): from 86 s to 2.8 min (both of those: 1,654 irreducible k-points) on 4 vCPUs (AMD EPYC), summing to 9.2 min.", "Together these used 4.1 vCPU-hours."]}}